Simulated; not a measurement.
{"formula": "Sr3BiAlO6", "space_group": "P2_1/c", "property": "surface energy and band edges", "of": {"face": "(0 1 0)", "termination": "O, with SrBi at 0.17 Å beneath it as cut"}, "method": {"name": "r²SCAN on a slab, with HSE06 for the band edges that are marked so", "program": "dft", "known_error": "In our tests on ten faces, ionisation energies were on average 0.4 eV off in HSE06 and 0.8 in r²SCAN, and up to 1.1 and 1.7 too low (MgO), and seven faces' affinities 0.3 and 0.4 eV off on average, and up to 0.9 and 1.2; the surface energy is untested."}, "notes": ["The cut breaks 7.3 Sr–O (2.67 Å) bonds per nm², besides 7.3 Bi–O (2.94 Å) contacts, for the two new faces together.", "The slab is bare and stoichiometric. A learned potential (PET-OMat) chose its cut and starting positions, from which r²SCAN relaxed it, with its middle held. A reconstruction may have been missed.", "The remaining notes are on the crystal's structure and ground state.", "With spin–orbit coupling a gap in r²SCAN is usually too narrow, so it needn't be nearer the real one than the gap without."], "caution": "The crystal's structure or ground state is in some doubt; see the notes after the results.", "structure": {"cell": {"a": 5.231, "b": 23.745, "c": 7.386, "beta": 134.68}, "sites": [["Sr", "4e", 0.2296, 0.1741, 0.2257], ["Sr", "4e", 0.2335, 0.1748, 0.7282], ["Sr", "4e", 0.2569, 0.5589, 0.2618], ["Bi", "4e", 0.2587, 0.5591, 0.7483], ["Al", "4e", 0.2685, 0.7397, 0.2721], ["O", "4e", 0.1585, 0.0628, 0.1522], ["O", "4e", 0.2309, 0.2496, 0.9775], ["O", "4e", 0.2662, 0.6605, 0.2693], ["O", "4e", 0.2687, 0.7497, 0.5223], ["O", "4e", 0.2804, 0.6464, 0.782], ["O", "4e", 0.3229, 0.0519, 0.7415]], "relaxed_in": "r²SCAN", "starting_structure": "a guess, made by putting other elements into another crystal's structure, and relaxing or resizing it with learned potentials", "slab": {"atoms": 88, "thickness_A": 47.5, "surface_cell": {"a": 5.23, "b": 5.25, "gamma": 89.6}}}, "values": {"surface_energy_J_per_m2": 0.28, "ionisation_energy_eV": 3.09, "electron_affinity_eV": 0.92, "ionisation_energy_hse06_eV": 3.75, "electron_affinity_hse06_eV": 0.67, "gap_at_face_eV": 2.18, "tensile_surface_stress_averaged_over_directions_N_per_m": 0.8, "outer_atoms_move_out_from_slab_middle_A": {"O": -0.25}}, "ground_state": {"method": "r²SCAN", "program": "dft", "energy_above_hull_meV_per_atom": 0, "magnetic_order": "none"}, "notes_on_the_results": {"notes": ["The values leave out spin–orbit coupling, which takes the crystal's gap from 2.18 to 1.88 eV, and can move both band edges.", "The remaining notes are on the crystal's structure and ground state.", "The ground state's band edges weren't searched for again with spin–orbit coupling, so its gap with that may be too wide.", "Without spin–orbit coupling, a wide gap in r²SCAN of an oxide of Bi is typically within about 10% of the measured edge of absorption."]}, "run_times": {"this_property": ["The learned potential PET-OMat, first guess at the structure, which DFT may not use (44 atoms): 15 s on 4 vCPUs (AMD EPYC).", "The learned potential PET-OMat, screening and relaxations of candidate slabs, 2 runs: 7.8 min (at most 200 atoms, 8 faces) and 8.2 min (at most 128 atoms, 5 faces) on 16 vCPUs.", "r²SCAN relaxation in a fixed cell, 2 runs (16 k-points, cell with vacuum): 28 s (44 atoms, 5 steps) and 60 s (88 atoms, 2 steps) on 16 vCPUs (Intel Xeon).", "r²SCAN single point, 4 runs: from 20 s (44 atoms, 9 k-points, cell with vacuum) to 87 s (88 atoms, 16 k-points, cell with vacuum) on 16 vCPUs (Intel Xeon), summing to 2.8 min.", "r²SCAN single point with band energies, 3 runs: from 9 s (44 atoms, 18 k-points, bands at 1 k-point) to 2.4 min (88 atoms, 16 k-points, bands at 38 k-points, cell with vacuum) on 16 vCPUs, summing to 2.8 min.", "HSE06 single point with band energies (44 atoms, 18 k-points, bands at 6 k-points): 1.9 min on 32 vCPUs (Intel Xeon).", "HSE06 single point (44 atoms, 9 k-points, cell with vacuum): 75 s on 16 vCPUs (Intel Xeon).", "Together these used 7.5 vCPU-hours."]}}